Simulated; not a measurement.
{"subject": "SnO₂ with Bi on 2.08% of the Sn sites (5.7×10²⁰ cm⁻³)", "series": ["Dopants on 2.08% of the Sn sites of SnO₂ (5.7×10²⁰ cm⁻³)", "Bi on Sn in SnO₂"], "host": {"name": "SnO₂", "space_group": "P4_2/mnm", "conventional_vectors_ang": {"a": [4.759, 0.0, 0.0], "b": [0.0, 4.759, 0.0], "c": [0.0, 0.0, 3.201]}, "about": "Its lattice was relaxed beforehand in our DFT code, with r²SCAN.", "conduction_edge_at": "Γ", "valence_edge_at": "Γ"}, "cell": {"about": "One neutral dopant in a periodic cell with the undoped lattice, so the dopants form an ordered array, all of them substitutional, with no pairs, clusters or compensating defects. It doesn't show whether so much can be dissolved, or how much of it would be active in a real sample. In particular, one neutral dopant can't form a negative DX centre by taking another's electron.", "formula": "Sn47O96Bi", "nearest_dopants_apart_ang": 13.5, "vectors_ang": [[-9.519, 9.519, 0.0], [-9.519, -9.519, 0.0], [9.519, 0.0, 9.603]]}, "structure": {"method": "r²SCAN in VASP 6.6.1 (our patched build), on a k-mesh of 3×3×3, through Γ, with our own optimiser. PBEsol first relaxed 6 starts with no symmetry in a cell of 72 atoms: the dopant on its site, with its neighbours moved out or in, with a bond broken in either of two ways, and shaken. r²SCAN then relaxed the lowest few there, each with the symmetry that it nearly had, and the best once more with no symmetry and a bond stretched. The lowest, and up to three others that might be lower at this concentration, were then relaxed in this cell. A form with less symmetry is taken only if it's lower by about 0.03 eV. In r²SCAN, a dopant whose valence differs from the replaced atom's began with a moment, and unless one is given lost it, or was lower without it. A hybrid's own relaxation, which wasn't run, might trap a carrier that this leaves free.", "site": "Sn site, beside 6 O", "point_group": "mmm", "keeps_the_site's_symmetry": true, "dopant's_move_ang": 0.0, "bonds_ang": ["O 2.154", "O 2.154", "O 2.185", "O 2.185", "O 2.185", "O 2.185"], "moment_bohr_magnetons": 0.93, "the_replaced_atom's_bonds_ang": ["O 2.058", "O 2.058", "O 2.067", "O 2.067", "O 2.067", "O 2.067"], "atoms_near_the_dopant_ang": ["Bi 0.000 0.000 0.000", "O 1.523 1.523 0.000", "O -1.523 -1.523 0.000", "O -0.956 0.956 -1.717", "O -0.956 0.956 1.717", "O 0.956 -0.956 -1.717", "O 0.956 -0.956 1.717", "Sn 0.000 0.000 3.258", "Sn 0.000 0.000 -3.258", "O -3.280 1.441 0.000", "O -1.441 3.280 0.000", "O 1.441 -3.280 0.000", "O 3.280 -1.441 0.000", "Sn -2.398 2.398 -1.614", "Sn -2.398 2.398 1.614", "Sn 2.398 -2.398 -1.614", "Sn 2.398 -2.398 1.614", "Sn 2.408 2.408 1.619", "Sn -2.408 -2.408 1.619", "Sn -2.408 -2.408 -1.619", "Sn 2.408 2.408 -1.619", "O 1.461 1.461 3.208", "O -1.461 -1.461 3.208", "O -1.461 -1.461 -3.208", "O 1.461 1.461 -3.208"]}, "lattice_strain": {"method": "r²SCAN in VASP 6.6.1 (our patched build): the doped cell's stress, less the undoped cell's and corrected for the plane waves' cutoff and the forces left on its atoms, over the host's stiffness. This is the strain that would free the cell, to first order, averaged over the dopant's orientations. It includes the free carriers' own effect. The bands below are at the undoped lattice, and the gap's further change is the undoped host's under this strain, in r²SCAN.", "known_error": "Against measured lattices, for 17 dopants in Si, Ge, diamond, GaAs, GaSb and two oxides, the median error in the strain over the dopants' density was 0.25 Å³, or 9%, with every sign right, which passed our check. In those oxides, Nb's in SrTiO₃ was 1% too large, and Sn's in In₂O₃ 37% too small. It has no layered host.", "mean_linear_strain_percent": 0.178, "by_axis_percent": {"across c": 0.162, "along c": 0.209}, "linear_strain_over_the_dopants'_density_ang3": 3.1, "gap's_further_change_eV": -0.063}, "bands": {"method": "Each method is a self-consistent run in VASP 6.6.1 (our patched build) on the structure above, with a Gaussian smearing of 0.08 eV and no spin–orbit coupling. Our own script unfolds its orbitals by projecting them on the host's Bloch states. A doped cell's band edge is where most of the weight of the host's edge state has gone, so the dopant's own states may lie in the gap beyond it. Where the dopant splits degenerate states, an edge or valley is the mean of those that fold onto one k-point of the cell. Changes are from the same cell with no dopant, and an edge's own shift is against the mean potential at the cores of the host's atoms beyond the dopant's neighbours. A share on an atom is that of the weight within all the atoms' spheres. Carriers count as free where over half of their orbital (or 35%, if that gives a whole number of them) lies on the host's few states nearest the edge, or nearly all on its nearest dozen, and the edge itself holds some. Two filled orbitals that share one such state evenly count as one. The plane waves reach 430 eV, with the PAW files Bi_d_GW, O_GW and Sn_d. Levels are from the doped cell's valence edge, and their ranges are over the k-points that were run. The dopant's own are the states with over a quarter of their weight on it, within the energies that were looked at. For these levels, an edge that isn't well defined is taken as the undoped cell's, aligned by the potential at the cores, or, in a cell with no free carriers or partly filled band, as its lowest empty level, if that is higher.", "known_error": "Which of a dopant's carriers are bound, and its own levels, weren't checked against measurements, and one dopant in a cell can't be a mixture of charge states. Mo on 6.25% of In₂O₃'s In sites has no free electrons here in HSE06, though measured Mo-doped films have 2 to 5×10²⁰ cm⁻³. In our tests on F in ZnO and Al in Si, a cutoff of 620 eV with finer grids moved the meta-GGAs' change of gap, Fermi level and mass by at most 1%. For Al in 54 atoms of Si, a finer k-mesh moved HSE06's by 3%, 1% and under 1%. The array's shape matters. For 147 dopants in two shapes of cell, scaled to one concentration, r²SCAN's change of gap differed by a median of 0.012 eV (28% of it), and for one in ten by over 0.04 eV, or more than its own size.", "r²SCAN, a meta-GGA": {"k_mesh": "3×3×3, through Γ", "spin": "It was started with a moment, and the array's moments are all parallel. An edge's level is the two spins' mean.", "outcome": "The dopant mixes so strongly with the host's conduction band that its electrons are neither clearly free nor clearly bound, so they are given no number, Fermi level or mass.", "moment_bohr_magnetons": {"cell": 0.93, "in_the_dopant's_sphere": 0.24, "in_its_neighbours'": 0.53}, "undoped_gap_eV": 1.787, "conduction_edge": {"note": "It isn't well defined, since the dopant spreads its weight over levels that lie well apart.", "split_in_the_majority_spin_between": [{"shift_eV": -0.647, "weight_percent": 48}, {"shift_eV": 0.454, "weight_percent": 51}]}, "valence_edge": {"shift_eV": -0.011, "weight_kept_percent": 99, "on_the_dopant_percent": 0.0, "minority_spin_over_majority_eV": 0.008}, "gap_between_the_cell's_filled_and_empty_bands_at_the_k_points_run_eV": 0.011, "impurity_bands_in_the_gap": [{"spin": "majority", "mean_eV": 1.37, "range_eV": [1.15, 1.41], "filled_percent": 97, "on_the_dopant_percent": 29, "on_its_neighbours_percent": 46, "can_hold_electrons": 1}], "dopant's_own_levels": [{"shell": "s", "lies": "in the gap", "spin": "majority", "mean_eV": 1.38, "range_eV": [1.34, 1.41], "filled_percent": 96, "on_the_dopant_percent": 30}], "energies_looked_at_eV": [-1.2, 5.3]}, "TASK, a meta-GGA made for band gaps": {"k_mesh": "3×3×3, through Γ", "spin": "It was started with a moment, and the array's moments are all parallel. An edge's level is the two spins' mean.", "outcome": "It gives no free carriers.", "moment_bohr_magnetons": {"cell": 1.0, "in_the_dopant's_sphere": 0.3, "in_its_neighbours'": 0.62}, "undoped_gap_eV": 2.654, "conduction_edge": {"note": "It isn't well defined, since the dopant spreads its weight over levels that lie well apart.", "split_in_the_minority_spin_between": [{"shift_eV": -0.689, "weight_percent": 44}, {"shift_eV": 0.438, "weight_percent": 54}]}, "valence_edge": {"shift_eV": -0.007, "weight_kept_percent": 99, "on_the_dopant_percent": 0.0, "minority_spin_over_majority_eV": 0.014}, "gap_between_the_cell's_filled_and_empty_bands_at_the_k_points_run_eV": 0.348, "conduction_band_at_the_level_that_one_electron_for_each_dopant_would_reach": {"slope_over_the_undoped_band's": 0.94, "with_only_the_seven_nearest_put_down_to_the_array": 0.93, "with_the_array's_own_slowing": 0.83, "weight_kept_percent": 84, "on_the_dopant_percent": 1.9, "mostly_in_its_shell": "s", "on_the_replaced_atom_when_undoped_percent": 1.2}, "impurity_bands_in_the_gap": [{"spin": "majority", "mean_eV": 1.6, "range_eV": [1.5, 1.62], "filled_percent": 100, "on_the_dopant_percent": 32, "on_its_neighbours_percent": 50, "can_hold_electrons": 1}, {"spin": "minority", "mean_eV": 2.16, "range_eV": [1.97, 2.2], "filled_percent": 0, "on_the_dopant_percent": 31, "on_its_neighbours_percent": 46, "can_hold_electrons": 1}], "dopant's_own_levels": [{"shell": "s", "lies": "in the gap", "spin": "majority", "mean_eV": 1.6, "range_eV": [1.5, 1.62], "filled_percent": 100, "on_the_dopant_percent": 32}, {"shell": "s", "lies": "in the gap", "spin": "minority", "mean_eV": 2.16, "range_eV": [1.97, 2.2], "filled_percent": 0, "on_the_dopant_percent": 31}], "energies_looked_at_eV": [-1.2, 6.2]}, "LAK, a meta-GGA made for gaps and bonding": {"k_mesh": "3×3×3, through Γ", "spin": "It was started with a moment, and the array's moments are all parallel. An edge's level is the two spins' mean.", "outcome": "It gives no free carriers.", "moment_bohr_magnetons": {"cell": 1.0, "in_the_dopant's_sphere": 0.29, "in_its_neighbours'": 0.61}, "undoped_gap_eV": 2.185, "conduction_edge": {"note": "It isn't well defined, since the dopant spreads its weight over levels that lie well apart.", "split_in_the_minority_spin_between": [{"shift_eV": -0.429, "weight_percent": 64}, {"shift_eV": 0.607, "weight_percent": 35}]}, "valence_edge": {"shift_eV": -0.009, "weight_kept_percent": 99, "on_the_dopant_percent": 0.0, "minority_spin_over_majority_eV": 0.011}, "gap_between_the_cell's_filled_and_empty_bands_at_the_k_points_run_eV": 0.328, "conduction_band_at_the_level_that_one_electron_for_each_dopant_would_reach": {"slope_over_the_undoped_band's": 0.92, "with_only_the_seven_nearest_put_down_to_the_array": 0.91, "with_the_array's_own_slowing": 0.79, "weight_kept_percent": 80, "on_the_dopant_percent": 2.9, "mostly_in_its_shell": "s", "on_the_replaced_atom_when_undoped_percent": 1.2}, "impurity_bands_in_the_gap": [{"spin": "majority", "mean_eV": 1.41, "range_eV": [1.26, 1.44], "filled_percent": 100, "on_the_dopant_percent": 31, "on_its_neighbours_percent": 48, "can_hold_electrons": 1}, {"spin": "minority", "mean_eV": 2.07, "range_eV": [1.77, 2.14], "filled_percent": 0, "on_the_dopant_percent": 29, "on_its_neighbours_percent": 41, "can_hold_electrons": 1}], "dopant's_own_levels": [{"shell": "s", "lies": "in the gap", "spin": "majority", "mean_eV": 1.41, "range_eV": [1.26, 1.44], "filled_percent": 100, "on_the_dopant_percent": 31}, {"shell": "s", "lies": "in the gap", "spin": "minority", "mean_eV": 2.08, "range_eV": [2.01, 2.14], "filled_percent": 0, "on_the_dopant_percent": 29}], "energies_looked_at_eV": [-1.2, 5.7]}, "no_result": {"HSE06": "It wasn't run in this cell."}, "agreement": "The methods that give one agree on the number of free carriers."}, "run_times": ["PBEsol relaxation of a doped cell in VASP, 6 runs (72 atoms): 307 to 665 s each on 8 vCPUs (AMD EPYC).", "r²SCAN relaxation of a doped cell in VASP, 5 runs (72 to 144 atoms): 2,058 to 11,010 s each on 32 vCPUs (AMD EPYC, Intel Xeon).", "r²SCAN bands of the doped cell in VASP (144 atoms): 5,512 s on 32 vCPUs (AMD EPYC).", "r²SCAN bands of the undoped cell in VASP (144 atoms): 1,412 s on 32 vCPUs (AMD EPYC).", "TASK bands of the doped cell in VASP (144 atoms): 5,112 s on 32 vCPUs (AMD EPYC).", "TASK bands of the undoped cell in VASP (144 atoms): 2,735 s on 32 vCPUs (Intel Xeon).", "LAK bands of the doped cell in VASP (144 atoms): 5,365 s on 32 vCPUs (Intel Xeon).", "LAK bands of the undoped cell in VASP (144 atoms): 1,776 s on 32 vCPUs (Intel Xeon).", "r²SCAN stress of the doped cell in VASP (144 atoms): 5,170 s on 32 vCPUs (AMD EPYC).", "r²SCAN stress of the undoped cell in VASP (144 atoms): 2,495 s on 32 vCPUs (Intel Xeon)."]}